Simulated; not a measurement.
{"material": "amorphous SiO₂/largely crystalline HfO₂ with an oxide layer of 50% Ag and 50% Dy", "family": "dipole layers between amorphous silica and largely crystalline hafnia", "design": {"dopant": "Ag", "codopant": "Dy", "share": 50}, "added_cations_1e14_per_cm2": {"Ag": 3.63, "Dy": 3.63}, "method": "Learned potentials made this structure. NEP89 quenched the two films, and PET-MAD relaxed them, and then, with every mass set to 25 u, melted the middle of the stack at 5000 K, held it at 3200 K for 4.5 ps, cooled it to 1400 K in 9 ps and then to 100 K, and relaxed it. r²SCAN in our DFT code at 500 eV (PAW, Γ point, dipole correction) then relaxed it for up to 12 steps, towards 0.12 eV/Å. Atoms tagged 0 stayed where the potentials put them, and those tagged 2 moved as one body. The undoped stacks' and crystalline oxides' values were calculated beforehand in our DFT code, with the same PAW files. A threshold shift is the vacuum step of a blank, which is the same stack with a layer of HfO₂, less this stack's. The learned potential is poor for open 4f shells, so it melted Y in place of Dy, and only the DFT relaxation tells the two apart. There Dy is trivalent, with its 4f electrons held in the core, so their levels are left out of the gap.", "check_against_measurements": "This method missed its check: for six elements, differences between mean shifts were 0.32 V off, where 0.25 was allowed and predicting no change gives 0.44. That supports a large change's direction, and not its size. The other quantities are unchecked. No measured shift was compared for Ag. Measured with Dy alone, in other stacks: about −0.25 V from a 1 nm cap, of which an unknown share reached the interface (Van Elshocht et al., Journal of Vacuum Science and Technology B 27, 209, 2009).", "limits": "There is no silicon channel, gate metal or fixed charge, and the layer was put at the interface by hand. The potentials have no explicit long-range electrostatics. PET-MAD's energies favour large dipoles more than r²SCAN's do, so it probably exaggerates differences between layers. The slab's free faces can set its gap. The melt's height is fixed by an assumed volume for each oxide, which the added thickness mostly repeats.", "note": "This is one small glass. Its step scatters from glass to glass by 0.6 to 1.2 V, depending on the layer, so only the mean of many is a prediction. A state's shares are as our DFT code divides it among the atoms, and another division would give other shares.", "caution": "Some of these results are doubtful; see the notes after them.", "zero_of_the_shifts": "The blank only adds HfO₂ to HfO₂, which should shift nothing, yet its vacuum step lies 0.26 ± 0.05 V from that of the stack with no layer, for an unknown cause. So the zero of these shifts is unsure by about that much, and those from the blank were mostly more negative than the measured ones.", "threshold_shift_of_all_cells_V": {"mean": -0.834, "standard_error": 0.084, "cells": 120, "mean_from_the_stack_with_no_layer": -0.566}, "r2SCAN": {"vacuum_step_hafnia_less_silica_eV": -0.806, "slab_gap_eV": 2.535, "highest_filled_state_shares": {"O": 0.55, "Si": 0.02, "Hf": 0.01, "Ag": 0.4, "Dy": 0.02}, "lowest_empty_state_shares": {"O": 0.41, "Si": 0.02, "Hf": 0.06, "Ag": 0.51, "Dy": 0.01}, "threshold_shift_V": -0.786, "largest_force_left_eV_per_angstrom": 0.118, "dopants": {"Ag": {"effective_coordination_number": 2.84, "oxygen_bond_angstrom": 2.28, "share_of_its_oxygens_on_Si": 0.58, "share_of_its_oxygens_on_Hf": 0.67}, "Dy": {"effective_coordination_number": 5.19, "oxygen_bond_angstrom": 2.265, "share_of_its_oxygens_on_Si": 0.17, "share_of_its_oxygens_on_Hf": 0.83}}, "Si_O_Si_bridges": 44, "oxygens_on_one_Si": 8, "O_O_bonds": 0}, "structure_from_the_learned_potentials": {"cell_angstrom": [10.5, 10.5, 29.0], "elements": "O O O Si O Si O Si O O O Si Si O Si O Si O O Si O O O Si Si O O O Si Si O Si O Si O Si O Si O Si O O Si O Si O O O O Si O O O O O O O O O O Si O Si O Si O O O O O Si O O O O O Hf O Hf Hf Hf Hf O O O O Hf O O Hf O O Hf O O Hf O O Hf O O O Hf O O O O Hf O Hf Hf O O O Hf O Hf O Hf O Hf O O Hf O O O O O O O O O O Hf Hf O Hf O Hf O O Hf O Ag O O O O O O O Ag Dy O Ag Dy Dy Ag Dy", "tags": "0001011001011100000101101101110001101010100110110100101011000011010100011111211122112121222222122211211121212212221112121112222121121121221221121111111111111111", "positions_angstrom": [[5.747, 2.725, 7.695], [1.735, 3.892, 5.726], [0.318, 4.396, 7.873], [6.252, 3.055, 9.19], [6.294, 5.914, 7.555], [4.969, 4.074, 11.781], [1.448, 3.985, 10.374], [0.259, 4.372, 6.246], [9.318, 0.576, 5.465], [5.305, 5.472, 12.518], [5.131, 6.697, 5.459], [10.372, 8.539, 11.72], [0.579, 4.948, 9.416], [1.279, 1.985, 12.135], [8.843, 1.992, 6.125], [10.344, 5.91, 5.842], [7.461, 5.685, 8.657], [9.013, 8.357, 6.105], [1.593, 8.544, 7.829], [6.39, 0.061, 10.518], [6.5, 4.325, 5.504], [5.551, 9.281, 9.973], [9.82, 10.009, 12.184], [5.953, 2.95, 6.106], [1.603, 7.931, 9.316], [4.951, 1.096, 15.315], [3.918, 0.04, 8.692], [9.737, 5.307, 10.271], [8.611, 6.06, 11.177], [4.241, 8.972, 9.047], [9.634, 3.344, 5.635], [9.035, 6.769, 6.307], [1.346, 0.962, 8.497], [1.808, 3.468, 11.926], [6.025, 3.076, 12.591], [6.416, 5.857, 5.926], [0.477, 8.636, 10.221], [2.049, 9.017, 6.346], [6.366, 1.542, 9.826], [10.226, 0.905, 8.528], [7.388, 6.387, 10.114], [4.352, 7.884, 7.798], [3.193, 3.701, 6.454], [1.432, 6.341, 9.262], [6.53, 1.307, 15.648], [0.735, 9.336, 5.489], [3.074, 8.298, 9.984], [8.457, 4.744, 15.539], [9.304, 1.963, 7.694], [6.895, 1.734, 12.721], [8.743, 6.346, 7.879], [9.842, 10.011, 7.801], [8.126, 5.234, 12.463], [4.4, 3.028, 5.541], [7.924, 10.077, 10.477], [3.531, 5.275, 6.935], [5.278, 3.897, 10.18], [3.472, 3.555, 12.006], [7.236, 1.981, 5.79], [2.794, 10.474, 6.454], [9.833, 9.723, 6.201], [7.792, 6.409, 5.351], [9.041, 0.526, 11.193], [8.328, 1.753, 11.969], [3.943, 6.858, 6.562], [9.93, 1.162, 10.059], [7.516, 4.09, 8.974], [9.157, 7.488, 11.738], [2.828, 7.73, 5.748], [3.059, 2.506, 7.577], [2.815, 0.906, 7.806], [6.099, 0.391, 12.14], [2.13, 8.319, 19.907], [5.263, 4.994, 15.306], [3.9, 3.271, 18.162], [0.088, 3.614, 17.409], [0.418, 5.595, 23.218], [1.964, 2.452, 19.746], [3.912, 6.341, 15.922], [1.646, 0.585, 16.675], [2.169, 8.259, 22.114], [7.417, 5.596, 23.218], [2.6, 4.976, 16.486], [3.146, 0.401, 18.16], [7.419, 6.848, 21.635], [5.827, 8.035, 19.925], [9.168, 8.259, 22.117], [5.84, 2.664, 19.98], [7.416, 4.124, 21.831], [5.665, 3.008, 22.12], [0.417, 9.374, 21.831], [9.166, 4.448, 23.646], [7.419, 0.343, 23.224], [7.416, 1.597, 21.643], [7.888, 5.752, 18.082], [0.418, 0.342, 23.225], [5.672, 9.696, 23.646], [2.168, 4.446, 23.648], [1.894, 3.927, 18.234], [1.665, 5.39, 19.425], [7.42, 9.376, 21.827], [0.123, 6.28, 15.156], [7.246, 1.119, 19.68], [9.057, 2.839, 19.93], [5.662, 1.64, 23.597], [8.079, 8.387, 17.645], [2.166, 6.888, 23.586], [10.315, 1.296, 19.635], [5.667, 6.891, 23.588], [3.916, 5.595, 23.216], [9.076, 10.127, 16.886], [3.914, 4.122, 21.828], [9.166, 9.694, 23.649], [9.169, 1.638, 23.597], [0.653, 7.079, 19.496], [8.951, 0.094, 20.209], [1.031, 8.005, 14.734], [2.165, 1.636, 23.599], [8.959, 6.81, 16.363], [5.665, 4.45, 23.642], [4.042, 1.756, 19.454], [9.707, 8.646, 15.559], [4.362, 7.746, 17.199], [2.165, 3.005, 22.123], [0.417, 6.847, 21.633], [3.918, 6.848, 21.633], [2.17, 9.693, 23.644], [7.313, 1.684, 14.263], [9.17, 6.889, 23.59], [0.326, 0.009, 18.124], [9.292, 7.825, 20.046], [0.417, 1.595, 21.641], [7.344, 7.06, 14.831], [5.488, 0.214, 19.323], [9.166, 3.007, 22.122], [7.008, 5.31, 14.115], [3.914, 1.596, 21.641], [5.67, 8.259, 22.114], [2.186, 2.42, 16.08], [3.92, 0.343, 23.224], [3.922, 9.375, 21.83], [10.488, 6.953, 17.673], [7.564, 7.317, 19.278], [0.418, 4.122, 21.831], [4.488, 9.514, 15.838], [10.266, 0.825, 15.763], [1.014, 8.16, 12.775], [1.327, 4.463, 13.126], [8.444, 1.322, 18.015], [2.912, 7.162, 14.516], [6.533, 2.601, 16.624], [2.049, 9.492, 15.641], [0.388, 1.402, 13.863], [4.067, 8.915, 19.018], [7.233, 10.423, 16.059], [3.332, 6.711, 12.24], [4.291, 3.094, 16.058], [8.377, 3.626, 17.593], [6.932, 9.082, 14.067], [0.664, 4.193, 15.132]]}, "structure_after_r2SCAN": {"cell_angstrom": [10.5, 10.5, 29.0], "elements": "O O O Si O Si O Si O O O Si Si O Si O Si O O Si O O O Si Si O O O Si Si O Si O Si O Si O Si O Si O O Si O Si O O O O Si O O O O O O O O O O Si O Si O Si O O O O O Si O O O O O Hf O Hf Hf Hf Hf O O O O Hf O O Hf O O Hf O O Hf O O Hf O O O Hf O O O O Hf O Hf Hf O O O Hf O Hf O Hf O Hf O O Hf O O O O O O O O O O Hf Hf O Hf O Hf O O Hf O Ag O O O O O O O Ag Dy O Ag Dy Dy Ag Dy", "tags": "0001011001011100000101101101110001101010100110110100101011000011010100011111211122112121222222122211211121212212221112121112222121121121221221121111111111111111", "positions_angstrom": [[5.747, 2.725, 7.695], [1.735, 3.892, 5.726], [0.318, 4.396, 7.873], [6.294, 3.01, 9.172], [6.294, 5.914, 7.555], [4.927, 3.914, 11.748], [1.44, 3.896, 10.325], [0.259, 4.372, 6.246], [9.318, 0.576, 5.465], [5.207, 5.315, 12.474], [5.131, 6.697, 5.459], [10.319, 8.431, 11.684], [0.592, 4.925, 9.413], [1.232, 1.823, 12.044], [8.843, 1.992, 6.125], [10.344, 5.91, 5.842], [7.461, 5.685, 8.657], [9.013, 8.357, 6.105], [1.593, 8.544, 7.829], [6.41, 0.007, 10.437], [6.5, 4.325, 5.504], [5.584, 9.237, 9.878], [9.83, 9.923, 12.132], [5.953, 2.95, 6.106], [1.608, 7.897, 9.308], [4.771, 0.82, 15.096], [3.918, 0.04, 8.692], [9.762, 5.309, 10.272], [8.579, 5.994, 11.17], [4.224, 8.967, 9.036], [9.634, 3.344, 5.635], [9.035, 6.769, 6.307], [1.346, 0.962, 8.497], [1.792, 3.289, 11.841], [6.026, 2.977, 12.602], [6.416, 5.857, 5.926], [0.408, 8.519, 10.181], [2.049, 9.017, 6.346], [6.482, 1.485, 9.735], [10.226, 0.905, 8.528], [7.37, 6.366, 10.112], [4.352, 7.884, 7.798], [3.193, 3.701, 6.454], [1.489, 6.293, 9.264], [6.319, 1.015, 15.551], [0.735, 9.336, 5.489], [3.047, 8.325, 9.967], [8.306, 4.393, 15.383], [9.304, 1.963, 7.694], [6.851, 1.59, 12.701], [8.743, 6.346, 7.879], [9.842, 10.011, 7.801], [8.072, 5.092, 12.387], [4.4, 3.028, 5.541], [7.935, 9.996, 10.447], [3.531, 5.275, 6.935], [5.274, 3.771, 10.166], [3.457, 3.302, 11.944], [7.236, 1.981, 5.79], [2.794, 10.474, 6.454], [9.833, 9.723, 6.201], [7.792, 6.409, 5.351], [9.034, 0.449, 11.173], [8.309, 1.638, 11.997], [3.943, 6.858, 6.562], [9.898, 1.146, 10.054], [7.516, 4.09, 8.974], [9.068, 7.426, 11.763], [2.828, 7.73, 5.748], [3.059, 2.506, 7.577], [2.815, 0.906, 7.806], [6.03, 0.338, 12.021], [1.917, 8.073, 19.698], [5.102, 4.687, 15.187], [3.687, 3.01, 17.96], [-0.118, 3.337, 17.226], [0.192, 5.327, 22.993], [1.747, 2.192, 19.542], [3.747, 6.029, 15.811], [1.441, 0.317, 16.522], [1.943, 7.992, 21.888], [7.191, 5.328, 22.993], [2.381, 4.691, 16.297], [2.946, 0.142, 17.972], [7.193, 6.58, 21.409], [5.616, 7.777, 19.711], [8.942, 7.991, 21.891], [5.63, 2.406, 19.755], [7.19, 3.856, 21.605], [5.439, 2.74, 21.895], [0.191, 9.106, 21.605], [8.94, 4.18, 23.42], [7.193, 0.076, 22.999], [7.19, 1.329, 21.417], [7.79, 5.474, 17.906], [0.192, 0.075, 22.999], [5.446, 9.428, 23.42], [1.942, 4.178, 23.423], [1.689, 3.66, 18.046], [1.417, 5.143, 19.196], [7.194, 9.109, 21.602], [-0.087, 5.971, 14.98], [7.029, 0.869, 19.456], [8.816, 2.58, 19.71], [5.436, 1.372, 23.371], [7.896, 8.092, 17.457], [1.94, 6.62, 23.361], [10.085, 1.03, 19.414], [5.441, 6.623, 23.363], [3.69, 5.328, 22.991], [8.901, 9.82, 16.713], [3.688, 3.854, 21.603], [8.94, 9.427, 23.423], [8.943, 1.37, 23.371], [0.449, 6.855, 19.266], [8.728, -0.16, 20.006], [0.845, 7.718, 14.672], [1.939, 1.368, 23.374], [8.781, 6.516, 16.203], [5.439, 4.182, 23.417], [3.837, 1.495, 19.252], [9.47, 8.374, 15.319], [4.165, 7.461, 17.054], [1.939, 2.737, 21.898], [0.191, 6.579, 21.408], [3.692, 6.58, 21.408], [1.944, 9.426, 23.418], [7.202, 1.46, 14.248], [8.944, 6.621, 23.365], [0.122, -0.298, 17.947], [9.075, 7.563, 19.818], [0.191, 1.328, 21.416], [7.172, 6.731, 14.766], [5.279, -0.043, 19.11], [8.94, 2.74, 21.897], [6.854, 5.004, 13.99], [3.688, 1.329, 21.416], [5.444, 7.992, 21.889], [1.968, 2.156, 15.913], [3.694, 0.075, 22.998], [3.696, 9.108, 21.604], [10.406, 6.882, 17.395], [7.349, 7.035, 19.091], [0.192, 3.855, 21.606], [4.294, 9.198, 15.58], [10.079, 0.539, 15.584], [0.942, 7.986, 12.727], [1.331, 4.302, 13.031], [8.299, 1.045, 17.817], [2.738, 6.896, 14.461], [6.271, 2.273, 16.572], [1.87, 9.223, 15.526], [0.326, 1.142, 13.733], [3.859, 8.665, 18.83], [7.008, 10.126, 15.963], [2.906, 6.141, 12.299], [4.077, 2.801, 15.864], [8.176, 3.331, 17.42], [6.87, 8.775, 14.063], [0.436, 3.895, 14.99]]}, "notes_on_the_results": {"known_limit": "Where our DFT code holds a lanthanide's 4f shell in the core, it uses pslibrary's PAW files with an added f projector. That projector was set by agreement with VASP, so a repeat in VASP isn't wholly independent. "}, "run_times": ["melt and quench of 2 cells with the learned potential PET-MAD, 64 runs (160 atoms): 2,062 to 4,887 s each on 4 vCPUs (AMD EPYC, Intel Xeon).", "r²SCAN relaxation in our DFT code, 120 runs (160 atoms): 135 to 909 s each on 16 vCPUs (AMD EPYC, Intel Xeon).", "HSE06 single point in our DFT code, 3 runs (160 atoms): 547 to 818 s each on 16 vCPUs (AMD EPYC)."]}